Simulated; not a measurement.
{"formula": "NaYGeCl6", "space_group": "P-31c", "property": "refractive index and optical absorption", "method": {"name": "r²SCAN+rVV10 by independent particles, moved to HSE06's gap, without excitons, local fields, phonons or spin–orbit coupling", "program": "dft", "known_error": "In our tests on 54 crystals with direct gaps over 1.2 eV, it missed the refractive index measured below the gap by 3% on average, while Abbe numbers were about a quarter too high, and absorption near the edge was often only half the measured."}, "notes": ["The onsets rest on HSE06's gap, which is too narrow in such halides, and leave out excitons, which lower a real edge and so take back part of that error. In our tests on five, that gap lay from 1.5 eV under the measured edge of absorption to 0.3 above it.", "Coordinates of k are in the reciprocal axes of the conventional cell.", "The remaining notes are on the crystal's structure and ground state.", "The gap of a halide in r²SCAN+rVV10 is typically 25 to 35% too narrow, by our tests."], "structure": {"cell": {"a": 6.764, "c": 11.989}, "sites": [["Na", "2b", 0, 0, 0], ["Y", "2c", "1/3", "2/3", 0.25], ["Ge", "2d", "2/3", "1/3", 0.25], ["Cl", "12i", 0.0025, 0.3502, 0.1274]], "relaxed_in": "r²SCAN+rVV10", "starting_structure": "a calculated one from the Alexandria database"}, "values": {"refractive_index_at_long_wavelengths": 1.88, "electronic_permittivity": 3.52, "refractive_index_at_589_nm": 1.93, "refractive_index_at_589_nm_by_polarisation": {"across c": 1.95, "along c": 1.88}, "birefringence_at_long_wavelengths": 0.056, "birefringence_at_589_nm": 0.065, "abbe_number": 24, "onset_of_direct_absorption_at_1_per_μm_eV": 5.27, "onset_above_band_gap_eV": 0.07, "onset_of_direct_absorption_at_10_per_μm_eV": 5.27, "direct_absorption_at_589_nm_per_μm": 0, "efficiency_of_an_ideal_solar_cell_0.5_μm_thick_by_direct_absorption_percent": 0.0}, "ground_state": {"method": "r²SCAN+rVV10", "program": "dft", "energy_above_hull_meV_per_atom": 25, "magnetic_order": "none"}, "notes_on_the_results": {"notes": ["Every transition is moved up by 0.70 eV, which makes the least direct gap 5.27 eV, as in HSE06. The band gap in HSE06 is 5.19 eV, and without phonons nothing is absorbed between the two.", "The transition across r²SCAN+rVV10's least direct gap, at a point near k = (0.38, −0.07, 0.25), is allowed: its Kane energy 2|p|²/m is 1.31 eV, as a mean over polarisations (1.8 across c and 0.26 along c). That is summed over the 2 transitions within about 0.03 eV of the lowest. Another strong transition lies only 0.11 eV higher, and isn't counted.", "Up to 12 eV, the mean ε₂, smoothed by 0.1 eV, has peaks of 10 at 5.4 eV, 8.0 at 7.3 eV and 4.0 at 9.4 eV."]}, "run_times": {"this_property": ["HSE06 single point with band energies (18 atoms, 12 k-points, bands at 7 k-points): 21 s on 16 vCPUs (AMD EPYC).", "r²SCAN+rVV10 single point with independent-particle optics (18 atoms, 48 k-points, 172 bands, k·p interpolation between the k-points): 75 s on 4 vCPUs (Intel Xeon).", "r²SCAN+rVV10 single point with independent-particle optics (18 atoms, 48 k-points, 1 k-point for the optics, 58 empty bands): 47 s on 4 vCPUs (Intel Xeon).", "Together these used 14 vCPU-minutes."]}}